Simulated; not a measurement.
{"formula": "Zr2CoGa2", "space_group": "C2/m", "property": "orbital make-up of the electronic states", "method": {"name": "r²SCAN, with Löwdin's projections of the states", "program": "our DFT code", "known_error": "In our tests on 61 crystals, our DFT code and VASP agreed within 0.05 eV on a centre and 1 point on a share nine times in ten, but another choice of orbitals often changes a share by 10 to 60% of itself, and typically moves a centre by 0.1 eV, or by 0.3 for an early metal's d and 0.7 for a metal's p."}, "notes": ["Our DFT code projects the states on free atoms' orbitals, made orthogonal by Löwdin's method, and our own script averages over energy, so counts and shares are approximate.", "A shell's centre is the mean energy of the middle 80% of its filled states, over all its element's atoms, and its marks are the means around their 10% and 90% points. Its count includes its share of the bonds, so a formally empty shell has one too.", "Energies are from the Fermi level, and states are counted down to −12 eV, or −17 for Zr 4d, Ga 4s and Ga 4p. A shell may have gaps between its marks, so its centre is a mean and needn't be a level. Weight in a distant band can pull a mark far out, and the centre too.", "Densities of states are of both spins, and are converged to about 5%, except beside narrow peaks and in dips. Those at the Fermi level are averaged over about 0.1 eV, so beside a steep edge they take in its tail.", "The rest of the states lies in shells that aren't named, such as most elements' outer s, or in no orbital, as between the atoms. Most metals' empty p shells aren't projected on, so their neighbours' counts and shares take in part of that weight.", "The remaining notes are on the crystal's structure and ground state.", "r²SCAN puts the magnetic metals Cr, Fe and Co too low in energy beside many of their compounds, so one that has been made can seem unstable, most of all where that element is among its competing phases."], "caution": "The crystal's structure or ground state is in some doubt; see the notes after the results.", "values": {"filled_shells": {"Zr 4d": {"electrons_per_atom": 3.0, "centre_eV": -1.87, "lower_mark_eV": -5.3, "upper_mark_eV": -0.4}, "Co 3d": {"electrons_per_atom": 7.8, "centre_eV": -1.93, "lower_mark_eV": -3.1, "upper_mark_eV": -0.7}, "Ga 4s": {"electrons_per_atom": 1.1, "centre_eV": -6.73, "lower_mark_eV": -8.6, "upper_mark_eV": -3.0}, "Ga 4p": {"electrons_per_atom": 2.5, "centre_eV": -2.51, "lower_mark_eV": -5.9, "upper_mark_eV": -0.6}}, "states_at_the_fermi_level_per_eV_per_atom": 0.6, "mean_states_per_eV_per_atom_in_ranges_from_the_fermi_level": {"−1.5 to 0 eV": 0.97, "−0.3 to 0 eV": 0.6, "0 to 0.3 eV": 0.69, "0 to 1.5 eV": 0.61}, "shares_at_the_fermi_level_percent": {"Zr 4d": 55, "Co 3d": 24, "Ga 4p": 15, "Ga 4s": 1, "the rest": 5}, "states_at_the_fermi_level_per_eV_per_atom_of_its_element": {"Zr 4d": 0.82, "Co 3d": 0.74, "Ga 4s": 0.019, "Ga 4p": 0.22}}, "structure": {"cell": {"a": 9.976, "b": 3.932, "c": 9.795, "beta": 115.97}, "sites": [["Zr", "4i", 0.0021, 0, 0.1746], ["Zr", "4i", 0.1877, 0, 0.622], ["Co", "4i", 0.2824, 0, 0.1736], ["Ga", "4i", 0.3488, 0, 0.9477], ["Ga", "4i", 0.468, 0, 0.6111]], "relaxed_in": "r²SCAN", "starting_structure": "a calculated one from the Alexandria database"}, "ground_state": {"method": "r²SCAN", "program": "our DFT code", "energy_above_hull_meV_per_atom": 60, "magnetic_order": "antiferromagnetic"}, "notes_on_the_results": {"notes": ["Within 1.5 eV of the Fermi level the density of states, per eV and atom and averaged over about 0.1 eV, is highest (1.31) at −1.45 eV. Within 1.5 eV of the Fermi level it is lowest (0.43) at the upper end of that range.", "The remaining notes are on the crystal's structure and ground state.", "Only some starts reach its moments, and DFT often gives such a metal moments that the real one lacks, so this one's may not be real."]}, "run_times": {"this_property": ["Our DFT code, r²SCAN single point with density of states (20 atoms, 140 k-points, 936-point k-mesh for the density of states, spin-polarised): 4.2 min on 16 vCPUs (AMD EPYC)."]}}